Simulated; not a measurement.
{"formula": "BaCu4S3", "space_group": "Cmcm", "property": "surface energy and band edges", "of": {"face": "(0 1 0)", "termination": "Ba, with 2 S at 1.52 Å beneath it as cut"}, "method": {"name": "r²SCAN on a slab, with HSE06 for the band edges that are marked so", "program": "dft", "known_error": "In our tests on ten faces, ionisation energies were on average 0.4 eV off in HSE06 and 0.8 in r²SCAN, and up to 1.1 and 1.7 too low (MgO), and seven faces' affinities 0.3 and 0.4 eV off on average, and up to 0.9 and 1.2; the surface energy is untested."}, "notes": ["The band edges are the crystal's own, and leave out the face's states in the gap.", "The cut isn't flat, but goes round some atoms.", "The cut breaks 20.2 Ba–S (3.34 to 3.35 Å) bonds per nm², for the two new faces together.", "The slab is bare and stoichiometric. A learned potential (PET-OMat) chose its cut and starting positions, from which r²SCAN relaxed it, with its middle held. A reconstruction may have been missed.", "The remaining notes are on the crystal's structure and ground state.", "r²SCAN puts Cu's and Ag's filled d levels too high, so such a compound's gap is typically 0.6 to 1.1 eV too narrow, and can close."], "caution": "Some of these results are doubtful; see the notes after them.", "values": {"surface_energy_J_per_m2": 0.51, "ionisation_energy_eV": 2.64, "electron_affinity_eV": 2.45, "ionisation_energy_hse06_eV": 3.07, "electron_affinity_hse06_eV": 2.19, "gap_at_face_eV": 0.01, "filled_surface_states_above_valence_top_eV": 0.19, "tensile_surface_stress_averaged_over_directions_N_per_m": -0.7, "outer_atoms_move_out_from_slab_middle_A": {"Ba": -0.99}}, "structure": {"cell": {"a": 3.93, "b": 14.476, "c": 10.099}, "sites": [["Ba", "4c", 0, 0.2544, 0.25], ["Cu", "8f", 0, 0.092, 0.5218], ["Cu", "8f", 0, 0.5026, 0.1267], ["S", "4c", 0, 0.9422, 0.25], ["S", "8f", 0, 0.3504, 0.5513]], "relaxed_in": "r²SCAN", "starting_structure": "a measured one from the Crystallography Open Database", "slab": {"atoms": 48, "thickness_A": 21.7, "surface_cell": {"a": 3.93, "b": 10.1, "gamma": 90.0}}}, "ground_state": {"method": "r²SCAN", "program": "dft", "energy_above_hull_meV_per_atom": 9, "magnetic_order": "none"}, "notes_on_the_results": {"notes": ["The surface energy isn't converged with thickness: a thinner slab gives 0.56 J/m².", "The surface stress isn't converged with thickness: a thinner slab gives -1.7 N/m."]}, "run_times": {"this_property": ["The learned potential PET-OMat, first guess at the structure, which DFT may not use (16 atoms): 8 s on 4 vCPUs (Intel Xeon).", "The learned potential PET-OMat, screening and relaxations of candidate slabs, 3 runs (at most 128 atoms): from 87 s (1 face) to 18 min (14 faces) on 16 vCPUs, summing to 22 min.", "r²SCAN relaxation in a fixed cell, 6 runs (cell with vacuum): from 18 s (32 atoms, 18 k-points, 4 steps) to 3.4 min (144 atoms, 6 k-points, 6 steps) on 16 vCPUs, summing to 8.9 min.", "r²SCAN single point, 8 runs: from 19 s (32 atoms, 24 k-points, cell with vacuum) to 4.1 min (128 atoms, 9 k-points, cell with vacuum) on 16 vCPUs, summing to 10 min.", "r²SCAN single point, 3 runs: from 23 s (16 atoms, 135 k-points) to 42 s (32 atoms, 10 k-points, cell with vacuum) on 4 vCPUs (Intel Xeon), summing to 97 s.", "r²SCAN single point with band energies, 3 runs (cell with vacuum): from 78 s (48 atoms, 24 k-points, bands at 21 k-points) to 5.4 min (144 atoms, 6 k-points, bands at 12 k-points) on 16 vCPUs (Intel Xeon), summing to 12 min.", "r²SCAN single point with band energies (16 atoms, 81 k-points, bands at 1 k-point): 17 s on 4 vCPUs (Intel Xeon).", "HSE06 single point with band energies (16 atoms, 81 k-points, bands at 1 k-point): 69 s on 16 vCPUs (Intel Xeon).", "HSE06 single point, 3 runs: from 66 s (16 atoms, 81 k-points) to 7.5 min (80 atoms, 4 k-points, cell with vacuum) on 16 vCPUs, summing to 9.7 min.", "Together these used 17 vCPU-hours.", "These runs were for 3 cuts of its faces together."]}}